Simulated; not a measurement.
{"formula": "SrZnPdF6", "space_group": "P312", "property": "orbital make-up of the electronic states", "method": {"name": "r²SCAN, with Löwdin's projections of the states", "program": "our DFT code", "known_error": "In our tests on 61 crystals, our DFT code and VASP agreed within 0.05 eV on a centre and 1 point on a share nine times in ten, but another choice of orbitals often changes a share by 10 to 60% of itself, and typically moves a centre by 0.1 eV, or by 0.3 for an early metal's d and 0.7 for a metal's p."}, "notes": ["Our DFT code projects the states on free atoms' orbitals, made orthogonal by Löwdin's method, and our own script averages over energy, so counts and shares are approximate.", "A shell's centre is the mean energy of the middle 80% of its filled states, over all its element's atoms, and its marks are the means around their 10% and 90% points. Its count includes its share of the bonds, so a formally empty shell has one too.", "What a shell has below the lowest energy that is counted, as in the 2s bands of N, O and F, is left out, so its count can be short.", "In our tests against measurement (in arXiv:1505.05245 and arXiv:2007.11150), r²SCAN put the d states of Zn and Cd 1.6 to 3.2 eV too high.", "Energies are from the valence-band top, and states are counted down to −12 eV, or −17 for Zn 3d. A shell may have gaps between its marks, so its centre is a mean and needn't be a level. Weight in a distant band can pull a mark far out, and the centre too.", "The shares of the highest filled and the lowest empty state are means over any states that are degenerate with them. Those within 0.3 eV can differ, since a flatter band nearby can outweigh that state.", "The rest of the states lies in shells that aren't named, such as most elements' outer s, or in no orbital, as between the atoms. Most metals' empty p shells aren't projected on, so their neighbours' counts and shares take in part of that weight.", "The empty d shell of Sr is projected on for the shares, and not for the counts.", "The d shell of Sr is wide enough to take in part of the neighbours' states, so its weight in the filled states can be too high.", "The remaining notes are on the crystal's structure and ground state.", "r²SCAN can choose the wrong magnetic order, or give one to a crystal that really has none."], "caution": "The crystal's structure or ground state is in some doubt; see the notes after the results.", "values": {"filled_shells": {"Zn 3d": {"electrons_per_atom": 10.0, "centre_eV": -3.87, "lower_mark_eV": -5.3, "upper_mark_eV": -1.7}, "Pd 4d": {"electrons_per_atom": 8.3, "centre_eV": -1.53, "lower_mark_eV": -5.0, "upper_mark_eV": -0.2}, "F 2p": {"electrons_per_atom": 5.7, "centre_eV": -3.6, "lower_mark_eV": -5.3, "upper_mark_eV": -1.7}}, "shares_within_0.3_eV_of_the_valence_band_top_percent": {"Pd 4d": 55, "F 2p": 41, "Sr 4d": 1, "Zn 3d": 1, "the rest": 3}, "shares_within_0.3_eV_of_the_conduction_band_bottom_percent": {"Pd 4d": 75, "F 2p": 20, "Sr 4d": 1, "the rest": 3}, "shares_of_the_highest_filled_state_percent": {"Pd 4d": 53, "F 2p": 44, "Zn 3d": 1, "the rest": 2}, "shares_of_the_lowest_empty_state_percent": {"Pd 4d": 76, "F 2p": 19, "Sr 4d": 1, "the rest": 4}, "other_spins_edge_below_the_valence_band_top_eV": 0.41, "other_spins_edge_above_the_conduction_band_bottom_eV": 1.75, "top_and_bottom_have_opposite_spins": true}, "structure": {"cell": {"a": 5.49, "c": 5.186}, "sites": [["Sr", "1a", 0, 0, 0], ["Zn", "1d", "1/3", "2/3", 0.5], ["Pd", "1f", "2/3", "1/3", 0.5], ["F", "6l", 0.0196, 0.3649, 0.7186]], "relaxed_in": "r²SCAN", "starting_structure": "a calculated one from the Alexandria database"}, "ground_state": {"method": "r²SCAN", "program": "our DFT code", "energy_above_hull_meV_per_atom": 42, "magnetic_order": "ferromagnetic", "kind_of_order_is_decided_in_this_method": false}, "notes_on_the_results": {"notes": ["The remaining notes are on the crystal's structure and ground state.", "The magnetic order is undecided, since the lowest states are too close to rank with confidence.", "The gap depends on the order: in r²SCAN and on the same k-points, another state, with opposed spins and no net moment, has a gap that is 0.07 eV wider.", "Without a U, the gap in r²SCAN of a compound with moments on an open d shell can be several times too narrow."]}, "run_times": {"this_property": ["Our DFT code, r²SCAN single point with density of states, 2 runs (9 atoms, 180 k-points, 1,584-point k-mesh for the density of states, spin-polarised): 29 to 32 s each on 16 vCPUs (AMD EPYC).", "Of these, the runs added for the analysis of the shells (methods run: r²SCAN) used 7.7 vCPU-minutes.", "Of these, the runs added for the analysis of the band edges (methods run: r²SCAN) used 8.5 vCPU-minutes.", "A calculation may also rest on runs that weren't added for it."]}}